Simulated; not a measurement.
{"formula": "YNi6P4", "space_group": "P-6m2", "property": "optical response and colour of a metal", "method": {"name": "r²SCAN", "program": "dft", "known_error": "In our tests on 21 metals, its reflectance near 633 nm missed the measured one by 4 percentage points in the median, but by 19 to 28 in copper, TiN and AuAl₂, and in an earlier test by 38 in VN."}, "notes": ["The spectrum is that of independent particles, without local fields or spin–orbit coupling. The free electrons' damping isn't calculated, but taken as 0.1 eV. The transitions between bands are smeared by 0.1 eV, and their lifetimes, which would smooth peaks and dips, are left out.", "A reflectance is a flat surface's at normal incidence, and the colour is that of its mirror reflection in daylight. They and ε are means over polarisations. The film is free-standing and has that mean ε, and the sunlight is AM1.5G. The sphere is far smaller than the wavelength, and a value for a range is a mean over photon energy.", "The lowest plasmon is taken as the first energy at which ε₁ rises through zero with an ε₂ under 2, or under 5 if that zero is sharp. The strongest peak of energy loss can lie far higher. Over 8 eV ε₁ often grazes zero, so the plasmon can be many eV wide, and another zero could have counted. Its energy hasn't been tested against measurement."], "structure": {"cell": {"a": 6.564, "c": 3.595}, "sites": [["Y", "1a", 0, 0, 0], ["Ni", "3j", 0.5368, 0.4632, 0], ["Ni", "3k", 0.2031, 0.7969, 0.5], ["P", "1c", "1/3", "2/3", 0], ["P", "3k", 0.8107, 0.1893, 0.5]], "relaxed_in": "r²SCAN", "starting_structure": "a calculated one from the Alexandria database"}, "values": {"unscreened_plasma_energy_of_free_electrons_eV": 3.37, "least_unscreened_plasma_energy_over_polarisations_eV": 3.02, "polarisation_of_plasmon_and_onset": "along c", "lowest_plasmon_eV": 20.03, "interband_onset_eV": null, "reflectance_percent": {"450 nm": 41, "550 nm": 42, "633 nm": 46, "650 nm": 46}, "permittivity_at_633_nm": {"ε1": 1.3, "ε2": 14}, "interband_ε2": {"0.5 eV": 89, "0.75 eV": 53, "1 eV": 32, "1.25 eV": 22, "1.5 eV": 15, "2 eV": 13, "3 eV": 11, "5 eV": 7.7}, "colour_CIELAB": {"L*": 71, "a*": 1, "b*": 2, "C*": 2}, "sunlight_absorbed_by_an_opaque_piece_percent": 47, "daylight_through_a_10_nm_film_percent": 34, "width_of_hyperbolic_range_eV": 0.0, "absorption_of_a_small_sphere_in_water_um2_per_um3": {"400 to 700 nm": 16, "700 to 1350 nm": 7.5}, "mean_interband_ε2_from_800_to_2500_nm": 39}, "ground_state": {"method": "r²SCAN", "program": "dft", "energy_above_hull_meV_per_atom": 72, "magnetic_order": "none"}, "notes_on_the_results": {"notes": ["The free electrons' plasma energy is 3.37 eV (3.0 across c and 4.0 along c). The plasmon is given for light polarised along c, where the crystal conducts best. That polarisation's ε₁ first rises through zero at 1.59 eV, but with an ε₂ of 11 that is too damped to count as a plasmon. The lowest zero that is sharp, or has little loss, is the plasmon at 20.03 eV.", "Up to 8 eV, the mean ε₂ of the transitions between bands has a local peak of 9.6 at 5.5 eV. For light polarised along c, the ε₂ of the transitions between bands is already over 1 at 0.3 eV, the lowest energy that is looked at, so no onset is given. A clear window, in which it stays under 1 just above the plasmon, is looked for only where the plasmon lies under 5 eV.", "At 633 nm, by axis, ε is −0.11 + 14i across c and 4.1 + 12i along c. Depending on the polarisation, it reflects 49% across c and 41% along c, a contrast of 8 points.", "The absorption of a small sphere of it in water has no strong, clear peak between 0.5 and 5 eV, but rises to 48 μm² per μm³ by 5 eV. The sphere's plasmon needs ε₁ near −3.5 and a small ε₂.", "From 6.14 eV to 6.72 eV, ε₁ is negative for one polarisation and positive for another, and that is the widest of several such stretches. But to count as hyperbolic it has to be larger in size than ε₂ in both, and no such range is 0.05 eV wide. Within that stretch it comes nearest at 6.52 eV, where ε is 1.7 + 8.5i across c and −0.76 + 8.0i along c."]}, "run_times": {"this_property": ["r²SCAN single point with independent-particle optics (11 atoms, 588 k-points, 150 bands, k·p interpolation between the k-points): 65 s on 4 vCPUs (AMD EPYC)."]}}